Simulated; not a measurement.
{"formula": "CH4N3Rb", "space_group": "Pnma", "property": "relaxed structure and formation energy", "method": {"name": "r²SCAN+rVV10", "program": "dft", "known_error": "On molecular and organic crystals with hydrogen in our tests, none with a Hubbard U, it put 14 formation energies 0.1 eV per atom below their measured enthalpies, and made volumes 5% too small, on average. Its competing phases and elements may have used one too. Put on one zero, their energies agreed within 0.13 meV per atom in nine of ten, but about one magnetic run in fifty ended in another state."}, "notes": ["A learned potential took the relaxation's first steps, and DFT finished it. No distortion of lower symmetry was looked for, except any that an order of spins or orbitals brings, so the crystal may be unstable against one.", "The hull is built from a list of measured and predicted phases of these elements, in the same method. Most of those were relaxed by a learned potential and then loosely by DFT, which in a few left the potential's cell as it was.", "The formation energy leaves out zero-point energy, which matters with so much hydrogen, and in our tests those of compounds rich in N–H bonds lay 0.06 to 0.19 eV per atom below their measured enthalpies.", "The groups are judged by their atoms' distances, and leave out bonds to metals.", "A label such as N1 counts that element's sites, in the structure's order.", "The formation energy is relative to bcc Rb, graphite, N₂ molecules and H₂ molecules.", "Our list of phases has no other structure of this formula, so none was compared.", "The gap in r²SCAN+rVV10 is typically 20 to 30% too narrow, by our tests."], "structure": {"cell": {"a": 6.871, "b": 6.976, "c": 7.408}, "sites": [["Rb", "4c", 0.0261, 0.25, 0.074], ["C", "4c", 0.1424, 0.25, 0.6275], ["N", "4c", 0.0198, 0.25, 0.48], ["N", "8d", 0.1969, 0.0765, 0.6861], ["H", "8d", 0.0476, 0.6262, 0.56], ["H", "8d", 0.2031, 0.593, 0.2866]], "relaxed_in": "r²SCAN+rVV10", "before_relaxation": {"source": "a measured one from the Crystallography Open Database", "space_group": "Pnma", "cell": {"a": 6.937, "b": 7.001, "c": 7.509}, "sites": [["Rb", "4c", 0.0266, 0.25, 0.0767], ["C", "4c", 0.1471, 0.25, 0.6286], ["N", "4c", 0.0168, 0.25, 0.4795], ["N", "8d", 0.2004, 0.0801, 0.6866], ["H", "8d", 0.052, 0.625, 0.56], ["H", "8d", 0.2, 0.599, 0.286]]}}, "values": {"formation_energy_eV_per_atom": -0.4, "energy_above_hull_meV_per_atom": 0, "cohesive_energy_eV_per_atom": 3.99, "band_gap_eV": 4.56, "gap_is_direct": true, "least_direct_gap_eV": 4.56, "density_g_per_cm3": 2.69, "volume_Å3_per_atom": 9.86, "magnetic_order": "none", "covalent_groups_of_non_metals_per_formula_unit": {"CH4N3": 1}, "dimensions_of_bonding": 3, "is_polar": false, "nearest_neighbours_Å": {"N–H": 1.02, "C–N": 1.34, "Rb–N": 3.01}, "neighbours": {"Rb": "11 N at 3.01 to 3.50 Å and 1 C at 3.03 Å [1 more C at 3.40 Å]", "C": "3 N (2 at 1.34 and 1 at 1.38 Å) and 1 Rb at 3.03 Å", "N1": "2 H at 1.02 Å (115° apart), 1 C at 1.38 Å and 3 Rb (1 at 3.01, 1 at 3.42 and 1 at 3.50 Å)", "N2": "1 H at 1.02 Å, 1 C at 1.34 Å and 4 Rb at 3.08 to 3.33 Å", "H1": "1 N at 1.02 Å, facing 1 N at 1.98 Å (N–H···N 167°)", "H2": "1 N at 1.02 Å, facing 1 N at 2.56 Å (N–H···N 161°)"}, "shortest_distances_of_other_pairs_Å": {"Rb–Rb": 3.67}, "lowest_mixture_of_other_formulas": [{"formula": "NH3", "space_group": "P2_13", "share_of_atoms": 0.444, "formation_energy_eV_per_atom": -0.365, "structure_is_from": "the Materials Project"}, {"formula": "C3H6N6", "space_group": "P2_1/c", "share_of_atoms": 0.278, "formation_energy_eV_per_atom": -0.23}, {"formula": "Rb2CN2", "space_group": "C2/m", "share_of_atoms": 0.278, "formation_energy_eV_per_atom": -0.605, "structure_is_from": "the Materials Project"}], "energy_above_that_mixture_meV_per_atom": -6}, "measured": ["Measured at 10 K: a = 6.937 Å, b = 7.001 Å and c = 7.509 Å (Hoepfner and Dronskowski, Inorganic Chemistry, 2011; COD 4324922). The relaxed volume is 2.6% smaller. In the measured cell, the relaxed fractional coordinates put every atom within 0.05 Å of its measured place.", "Measured: volume 10.13 Å³/atom (10 K, diffraction)."], "notes_on_the_results": {"notes": ["The relaxed crystal is itself among the listed phases, one from the Materials Project, and the Materials Project or the COD lists a sample in its space group.", "No moments survive from a start with parallel spins.", "The band gap is direct, at Γ."]}, "run_times": {"relaxation_and_ground_state": ["The learned potential PET-MAD, first guess at the structure, which DFT may not use (36 atoms): 16 s on 4 vCPUs (AMD EPYC).", "r²SCAN+rVV10 single point, 2 runs (36 atoms): 6 s (120 k-points) and 7 s (36 k-points, spin-polarised) on 16 vCPUs (AMD EPYC).", "r²SCAN+rVV10 relaxation (36 atoms, 36 k-points, 11 steps): 14 s on 16 vCPUs (AMD EPYC).", "r²SCAN+rVV10 single point with band energies, 2 runs (36 atoms, 36 k-points): 7 s (bands at 14 k-points) and 10 s (bands at 66 k-points) on 16 vCPUs (AMD EPYC).", "Together these used 13 vCPU-minutes."]}}